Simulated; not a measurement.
{"formula": "KPt2S3", "space_group": "R-3m", "property": "point defect", "of": {"defect": "Cl on S's site"}, "method": {"name": "DD-RSH-CAM supercell at one k-point, with the atoms held where r²SCAN left them after a search in PBEsol, and corrected for its size", "program": "VASP 6.6.1, with our DFT code for the band gap and the permittivities, and pydefect 0.10.1 for the correction", "known_error": "Seventeen donors' levels were 0.19 eV from measured ones on average, but the six deeper than 0.1 eV were 0.4 off and the worst 1.7."}, "notes": ["Charges from +1 to −1 were calculated, in a supercell of 48 atoms whose images lie 10.4 Å apart. There, at one mean-value k-point, away from Γ, VASP relaxed nine defect structures with PBEsol, and then, with r²SCAN, the best at each charge that the defect held. A relaxation stops, often at its first step in the second functional, once it is predicted to gain under 4 meV more in the first or 8 meV in the second, and that gain is counted. One that runs out of steps may have up to 50 meV left. The size correction (after Kumagai and Oba) uses a static permittivity of 5.4 to 13.2 by axis.", "Only the nearest neighbours are listed, so longer bonds may be left out.", "The remaining notes are on the crystal's structure and ground state.", "The gap in r²SCAN is typically 20 to 30% too narrow, by our tests."], "values": {"host_band_gap_eV": 2.5, "stable_charges": [1, 0, -1], "transition_levels": [{"charges": "+1/0", "above_valence_band_eV": 1.32, "below_conduction_band_eV": 1.18}, {"charges": "0/-1", "above_valence_band_eV": 2.04, "below_conduction_band_eV": 0.46}]}, "structure": {"cell": {"a": 7.087, "c": 19.208}, "sites": [["K", "6c", 0, 0, 0.194], ["Pt", "3a", 0, 0, 0], ["Pt", "9e", 0.5, 0, 0], ["S", "18h", 0.1704, 0.8296, 0.0613]], "relaxed_in": "r²SCAN", "starting_structure": "a measured one from the Crystallography Open Database"}, "ground_state": {"method": "r²SCAN", "program": "our DFT code", "energy_above_hull_meV_per_atom": 0, "magnetic_order": "none"}, "notes_on_the_results": {"notes": ["VASP then ran DD-RSH-CAM on three of the defect's structures and on the perfect cell, with the atoms held. Those are the states that were stable in r²SCAN or might become so, and the hybrid hasn't tested any other charge. The valence-band top is the perfect cell's highest level, moved by r²SCAN's step from its k-point to the true top, and the gap of 2.5 eV is DD-RSH-CAM's by our DFT code. These values leave out spin–orbit coupling, which narrows the ground state's gap by 0.10 eV. DD-RSH-CAM's share of exact exchange falls from 100% at short range to 13% at long range, which is the inverse of the crystal's electronic permittivity, and is half way between at 0.4 Å. Where a band edge is made of d levels whose shell isn't full, DD-RSH-CAM's gap can be far too wide: by 1 to 3 eV in the monoxides from MnO to NiO (Liu et al., 2020, J. Phys.: Condens. Matter 32, 015502). In our tests it is 0.7 eV too wide in TiO₂, whose shell is empty, and in LiCoO₂, whose cobalt has no moment, it is 6.5 eV where HSE06 gives 4.2.", "As the Fermi level rises through the gap, the defect's charge goes from +1 to 0, then −1. (+1/0) lies 1.32 eV above the valence-band top and 1.18 eV below the conduction-band bottom. (0/−1) lies 2.04 eV above the valence-band top and 0.46 eV below the conduction-band bottom.", "Counting from the valence-band top, the study from r²SCAN's energies, in HSE06's gap of 2.1 eV, has (+1/0) at 1.15 eV; (0/−1) at 1.79 eV. That puts (+1/0) 0.96 eV and (0/−1) 0.32 eV below HSE06's conduction-band bottom.", "At a charge of +1, it has 3 Pt at 2.42 to 2.55 Å, where S had 3 Pt at 2.34 to 2.40 Å. At a charge of 0, with one unpaired electron and 85% of the atoms' spin on one Pt and one S, it has 2 Pt at 2.40 Å, where S had 3 Pt at 2.34 to 2.40 Å (of which 1 Pt is now 3.03 Å away), and lies 0.6 Å off the site. At a charge of −1, it has 2 Pt at 2.41 Å, where S had 3 Pt at 2.34 to 2.40 Å (of which 1 Pt is now 3.15 Å away), and lies 0.8 Å off the site."]}, "run_times": {"this_property": ["Our DFT code, r²SCAN DFPT permittivity and Born charges with their ground state (12 atoms, 108 k-points, further k-points of its own for the field's response): 24 s on 16 vCPUs (AMD EPYC).", "Our DFT code, RPA@r²SCAN dielectric matrix at one q-point with its ground state (12 atoms, 4 k-points, 1,162 empty bands, 150 eV screening cutoff): 14 s on 16 vCPUs (AMD EPYC).", "Our DFT code, DD-RSH-CAM single point (12 atoms, 4×4×4 k-mesh): 38 s on 16 vCPUs (AMD EPYC).", "Our DFT code, r²SCAN single point (12 atoms, 50 k-points): 4 s on 4 vCPUs (Intel Xeon 6975P-C).", "Our DFT code, HSE06 single point (12 atoms, 4×4×4 k-mesh): 22 s on 16 vCPUs (AMD EPYC).", "Our DFT code, r²SCAN single point with band energies (12 atoms, 4×4×4 k-mesh, bands at 4 k-points): 9 s on 4 vCPUs (Intel Xeon).", "Our DFT code, r²SCAN DFPT Γ-point phonons, permittivity and Born charges with their ground state (12 atoms, 108 k-points, further k-points of its own for the field's response): 56 s on 16 vCPUs (AMD EPYC).", "pydefect, finite-size charge corrections, 10 runs: 1 to 3 s each on 4 vCPUs (AMD EPYC), summing to 20 s.", "Its runs, timed or not, include those on the perfect crystal, and the semilocal search for the defect's structures."]}}